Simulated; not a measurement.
{"formula": "LaYNi2Si2", "space_group": "P-3m1", "property": "plasma frequency and Fermi velocity", "method": {"name": "r²SCAN", "program": "The DFT code and BoltzTraP2 26.3.1", "known_error": "In our tests on 28 metals, its plasma frequencies missed the measured ones by 13% in the median and were mostly too high, most of all in the magnets Fe and FeSn, at 1.7 and 2.6 times the measured."}, "notes": ["BoltzTraP2 interpolated the bands from 202 irreducible k-points. The sums over the Fermi surface are at 300 K, without spin–orbit coupling. The plasma frequency is Drude's, unscreened. All electrons are taken to have one mean free path λ, which isn't calculated. Correlations that make electrons heavier are left out."], "values": {"plasma_frequency_eV": 4.49, "rms_fermi_velocity_1e5_m_per_s": 4.34, "resistivity_times_mean_free_path_1e-16_ohm_m2": 12.1, "lowest_plasma_frequency_eV": 2.82, "highest_plasma_frequency_eV": 5.13, "resistivity_times_mean_free_path_along_best_axis_1e-16_ohm_m2": 10.1, "resistivity_times_mean_free_path_along_worst_axis_1e-16_ohm_m2": 20.2}, "structure": {"cell": {"a": 3.99, "c": 8.398}, "sites": [["La", "1a", 0, 0, 0], ["Y", "1b", 0, 0, 0.5], ["Ni", "2d", "1/3", "2/3", 0.264], ["Si", "2d", "1/3", "2/3", 0.7365]], "relaxed_in": "r²SCAN", "starting_structure": "a calculated one from the Alexandria database"}, "ground_state": {"method": "r²SCAN", "program": "dft", "energy_above_hull_meV_per_atom": 27, "magnetic_order": "none"}, "notes_on_the_results": {"notes": ["The plasma frequency is 5.13 eV in the ab plane and 2.82 along c, with a root mean square of 4.49. On their own k-mesh, these sums have 0.79 states per eV and atom at the Fermi level.", "The resistivity times λ is 10.1 × 10⁻¹⁶ Ω m² in the ab plane and 20.2 along c, with a harmonic mean of 12.1."]}, "run_times": {"this_property": ["r²SCAN single point with band energies, 2 runs (6 atoms, 450 k-points): 12 s (bands at 100 k-points) and 17 s (bands at 202 k-points) on 4 vCPUs (AMD EPYC).", "r²SCAN single point with band energies (6 atoms, 450 k-points, bands at 320 k-points): 10 s on 16 vCPUs (AMD EPYC).", "BoltzTraP2, band interpolation and Boltzmann transport, 2 runs (6 atoms, 6 bands): 6 s (202 irreducible k-points) and 7 s (100 irreducible k-points) on 4 vCPUs (AMD EPYC).", "Together these used 5.5 vCPU-minutes."]}}